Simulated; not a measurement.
{"formula": "KH2PO3S", "space_group": "Cm", "property": "phonon spectrum", "method": {"name": "harmonic phonons by finite displacements in r²SCAN", "program": "The DFT code for the forces and phonopy 4.13 for the dynamical matrices, with our own scripts for the force constants, their interpolation and the sums", "known_error": "In our tests of r²SCAN on insulators without moments, the highest optical frequency at Γ, without any longitudinal shift, was typically 1.3% from the measured one (91 crystals) and the entropy at 298 K 1.2% (62), with nine in ten within about 6 and 4%, but one soft polar mode was 30% too low. Those tests had phonopy's usual interpolation, and not this one, which hasn't been tested against measurement. It's least sure for the softest sound waves, which it can make too stiff or too soft, and so for the displacements, above all in layers, chains or molecules."}, "notes": ["The force constants are from frozen waves at 10 distinct wavevectors, on a superlattice that is at least 11 Å across.", "The LO–TO splitting is from Born charges and ε∞ found by perturbation theory with r²SCAN.", "The optical frequencies at Γ are without the shift of the longitudinal modes.", "The sums over the modes are given whether or not the crystal survives to each temperature, and leave out anharmonicity and thermal expansion.", "An instability between the calculated wavevectors could be missed, as could a weak one to a uniform strain.", "The Debye temperature is that of a Debye spectrum with the same mean frequency, and can lie far from the usual one, which rests on the sound waves.", "Wavevectors q are in the reciprocal axes of the conventional cell.", "The remaining notes are on the crystal's structure and ground state.", "The gap in r²SCAN is typically 20 to 30% too narrow, by our tests."], "values": {"has_imaginary_modes": false, "highest_frequency_cm-1": 2874, "optical_frequencies_at_gamma_cm-1": [88, 102, 138, 147, 151, 166, 350, 353, 418, 448, 461, 640, 903, 908, 942, 952, 1013, 1202, 1276, 2582, 2730], "highest_longitudinal_frequency_at_gamma_cm-1": 2824, "frequencies_at_zone_boundary_cm-1": {"q = (1, 0, 1/2)": [51, 75, 98, 109, 127, 132, 140, 198, 228, 294, 317, 441, 474, 504, 622, 884, 907, 962, 1006, 1077, 1208, 1271, 2598, 2857], "q = (0, 0, 1/2)": [51, 61, 77, 83, 98, 140, 153, 155, 166, 347, 350, 420, 448, 461, 658, 903, 933, 944, 965, 1017, 1205, 1293, 2583, 2742], "q = (1/2, 1/2, 1/2)": [60, 72, 90, 105, 108, 122, 143, 160, 246, 302, 358, 430, 461, 486, 636, 893, 926, 942, 971, 1062, 1222, 1260, 2637, 2792], "q = (1/2, 1/2, 0)": [62, 78, 89, 99, 114, 131, 136, 154, 250, 303, 360, 430, 460, 484, 625, 891, 920, 941, 970, 1064, 1230, 1262, 2646, 2805], "q = (1, 0, 0)": [65, 66, 93, 94, 116, 148, 149, 194, 226, 297, 320, 438, 474, 497, 610, 881, 907, 960, 1003, 1081, 1208, 1287, 2595, 2874]}, "dispersion_cm-1": {"(ζ, 0, 0)": {"ζ = 0": [0, 0, 0, 91, 102, 147, 148, 166, 166, 353, 367, 426, 448, 461, 640, 903, 910, 942, 963, 1095, 1202, 1278, 2582, 2794], "ζ = 1/4*": [35, 39, 56, 98, 107, 144, 147, 160, 172, 349, 356, 425, 459, 463, 637, 904, 906, 944, 967, 1094, 1203, 1280, 2584, 2805], "ζ = 1/2": [61, 61, 95, 107, 110, 136, 143, 161, 190, 333, 338, 429, 468, 475, 628, 896, 906, 949, 978, 1090, 1206, 1283, 2589, 2833], "ζ = 3/4*": [67, 69, 97, 99, 116, 138, 147, 180, 214, 309, 326, 435, 473, 490, 616, 885, 907, 956, 995, 1084, 1207, 1286, 2593, 2862], "ζ = 1": [65, 66, 93, 94, 116, 148, 149, 194, 226, 297, 320, 438, 474, 497, 610, 881, 907, 960, 1003, 1081, 1208, 1287, 2595, 2874]}, "(0, ζ, 0)": {"ζ = 0": [0, 0, 0, 88, 109, 138, 151, 157, 177, 350, 357, 418, 448, 522, 640, 905, 908, 952, 983, 1013, 1222, 1276, 2730, 2739], "ζ = 1/4*": [31, 42, 63, 92, 117, 136, 148, 164, 174, 335, 364, 426, 446, 517, 634, 900, 910, 956, 984, 1019, 1228, 1267, 2700, 2772], "ζ = 1/2": [58, 62, 97, 105, 117, 129, 150, 169, 194, 315, 360, 433, 457, 504, 622, 893, 910, 965, 982, 1041, 1231, 1262, 2657, 2818], "ζ = 3/4*": [64, 76, 92, 99, 119, 136, 152, 181, 218, 301, 338, 436, 475, 493, 613, 884, 911, 960, 996, 1068, 1215, 1278, 2614, 2858], "ζ = 1": [65, 66, 93, 94, 116, 148, 149, 194, 226, 297, 320, 438, 474, 497, 610, 881, 907, 960, 1003, 1081, 1208, 1287, 2595, 2874]}, "(0, 0, ζ)": {"ζ = 0": [0, 0, 0, 95, 102, 139, 147, 166, 174, 350, 353, 420, 449, 461, 659, 903, 933, 942, 965, 1017, 1202, 1291, 2582, 2740], "ζ = 1/8*": [15, 20, 33, 94, 101, 139, 148, 166, 172, 350, 352, 420, 449, 461, 659, 903, 933, 942, 965, 1017, 1203, 1292, 2583, 2740], "ζ = 1/4*": [31, 38, 63, 90, 95, 140, 151, 165, 166, 350, 350, 420, 449, 461, 658, 903, 933, 943, 965, 1017, 1203, 1292, 2583, 2741], "ζ = 3/8*": [45, 53, 82, 88, 88, 140, 154, 157, 166, 348, 350, 420, 448, 461, 658, 903, 933, 944, 965, 1017, 1204, 1293, 2583, 2742], "ζ = 1/2": [51, 61, 77, 83, 98, 140, 153, 155, 166, 347, 350, 420, 448, 461, 658, 903, 933, 944, 965, 1017, 1205, 1293, 2583, 2742]}}, "density_of_states": {"bin_width_cm-1": 200, "percent_of_modes": [35, 11, 12, 4, 16, 4, 8, 0, 0, 0, 0, 0, 1, 5, 3]}, "mean_frequency_cm-1": 686, "mean_frequency_by_element_cm-1": {"K": 106, "H": 1561, "P": 564, "O": 489, "S": 234}, "debye_temperature_of_the_mean_frequency_K": 1317, "widest_gap_cm-1": 1289, "branch_groups": [{"branches": 9, "range_cm-1": [0, 250], "kinetic_energy_percent": {"K": 33, "O": 32, "S": 23, "P": 11}}, {"branches": 2, "range_cm-1": [294, 368], "kinetic_energy_percent": {"O": 80, "S": 12}}, {"branches": 3, "range_cm-1": [417, 522], "kinetic_energy_percent": {"O": 68, "P": 15, "S": 13}}, {"branches": 1, "range_cm-1": [610, 660], "kinetic_energy_percent": {"P": 44, "S": 30, "O": 23}}, {"branches": 2, "range_cm-1": [881, 934], "kinetic_energy_percent": {"O": 52, "H": 27, "P": 22}}, {"branches": 2, "range_cm-1": [941, 1006], "kinetic_energy_percent": {"H": 61, "O": 22, "P": 17}}, {"branches": 1, "range_cm-1": [1013, 1097], "kinetic_energy_percent": {"O": 49, "H": 26, "P": 26}}, {"branches": 1, "range_cm-1": [1202, 1232], "kinetic_energy_percent": {"H": 93}}, {"branches": 1, "range_cm-1": [1259, 1293], "kinetic_energy_percent": {"H": 93}}, {"branches": 2, "range_cm-1": [2582, 2874], "kinetic_energy_percent": {"H": 92}}], "zero_point_energy_meV_per_atom": 127.7, "vibrational_free_energy_meV_per_atom": {"50 K": 127, "100 K": 125, "200 K": 115, "298 K": 99, "600 K": 21, "1000 K": -129}, "vibrational_entropy_J_per_K_mol_atoms": {"50 K": 2.2, "100 K": 6.3, "200 K": 13.1, "298 K": 18.4, "600 K": 30.4, "1000 K": 41.1}, "isochoric_heat_capacity_J_per_K_mol_atoms": {"50 K": 4.2, "100 K": 7.9, "200 K": 11.9, "298 K": 14.7, "600 K": 19.5, "1000 K": 22.1}, "isochoric_specific_heat_at_298_K_J_per_g_K": 0.771, "mean_on_site_force_constant_N_per_m": {"K": 30, "H": 182, "P": 832, "O": 396, "S": 170}, "rms_displacement_along_one_axis_at_298_K_Å": {"K": 0.156, "H": 0.161, "P": 0.108, "O": 0.134, "S": 0.138}, "rms_displacement_along_one_axis_at_0_K_Å": {"K": 0.068, "H": 0.124, "P": 0.048, "O": 0.067, "S": 0.062}, "rms_displacement_by_axis_at_298_K_Å": {"K": {"a": 0.165, "b": 0.153, "c": 0.165}, "H": {"a": 0.162, "b": 0.153, "c": 0.164}, "P": {"a": 0.108, "b": 0.106, "c": 0.107}, "O": {"a": 0.139, "b": 0.129, "c": 0.131}, "S": {"a": 0.151, "b": 0.14, "c": 0.11}}}, "structure": {"cell": {"a": 6.51, "b": 6.311, "c": 5.925, "beta": 109.51}, "sites": [["K", "2a", 0, 0, 0], ["H", "4b", 0.1734, 0.1906, 0.5808], ["P", "2a", 0.5003, 0, 0.5001], ["O", "2a", 0.2612, 0, 0.4854], ["O", "4b", 0.1133, 0.305, 0.6627], ["S", "2a", 0.5461, 0, 0.1871]], "relaxed_in": "r²SCAN", "starting_structure": "a measured one from the Crystallography Open Database"}, "ground_state": {"method": "r²SCAN", "program": "dft", "energy_above_hull_meV_per_atom": 0, "magnetic_order": "none"}, "notes_on_the_results": {"notes": ["For the interpolation, each force constant, apart from the dipoles' part, which is summed by Ewald's method, is shared among its pair's periodic images, with weights that fall as the seventh power of their distance, and the shares are then adjusted to meet Born and Huang's conditions of rotational invariance and zero stress. That leaves the modes at the superlattice's own wavevectors as they were calculated.", "The zone's boundary is listed only where a wave doubles the cell. The softest mode there has 57% of its kinetic energy on O, 18% on K and 16% on S. O moves furthest.", "The dispersion's lines are in the reciprocal axes of the conventional cell, and run from Γ up to the wave that doubles the primitive cell. A point with * is interpolated, which is least sure for the lowest branches, and can make a real mode imaginary, or an imaginary one real. At ζ = 0 the longitudinal modes have their shift for that direction."]}, "run_times": {"this_property": ["r²SCAN single point, 121 runs: from 8 s (8 atoms, 96 k-points) to 23 s (16 atoms, 48 k-points) on 4 vCPUs (AMD EPYC), summing to 30 min.", "r²SCAN single point, 52 runs (32 atoms, 24 k-points): 6 to 14 s each on 16 vCPUs (AMD EPYC), summing to 8.8 min.", "r²SCAN DFPT permittivity and Born charges with their ground state (8 atoms, 100 k-points, further k-points of its own for the field's response): 7 s on 16 vCPUs (AMD EPYC).", "phonopy, phonon spectrum and thermal properties from given force constants (8 atoms): 3 s on 4 vCPUs (Intel Xeon).", "phonopy, phonon spectrum and thermal properties from given force constants (8 atoms): 13 s on 1 vCPU (Intel Xeon).", "phonopy, phonon density of states from given force constants (8 atoms): 5 s on 1 vCPU (Intel Xeon).", "phonopy, phonon dispersion from given force constants (8 atoms): 1 s on 1 vCPU (Intel Xeon).", "Together these used 4.3 vCPU-hours."]}}